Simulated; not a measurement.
{"material": "amorphous SiO₂/largely crystalline HfO₂ with an oxide layer of 75% Dy and 25% Y", "family": "dipole layers between amorphous silica and largely crystalline hafnia", "design": {"dopant": "Y", "codopant": "Dy", "share": 75}, "added_cations_1e14_per_cm2": {"Dy": 5.44, "Y": 1.81}, "method": "Learned potentials made this structure. NEP89 quenched the two films, and PET-MAD relaxed them, and then, with every mass set to 25 u, melted the middle of the stack at 5000 K, held it at 3200 K for 4.5 ps, cooled it to 1400 K in 9 ps and then to 100 K, and relaxed it. r²SCAN in our DFT code at 500 eV (PAW, Γ point, dipole correction) then relaxed it for up to 12 steps, towards 0.12 eV/Å. Atoms tagged 0 stayed where the potentials put them, and those tagged 2 moved as one body. The undoped stacks' and crystalline oxides' values were calculated beforehand in our DFT code, with the same PAW files. A threshold shift is the vacuum step of a blank, which is the same stack with a layer of HfO₂, less this stack's. The learned potential is poor for open 4f shells, so it melted Y in place of Dy, and only the DFT relaxation tells the two apart. There Dy is trivalent, with its 4f electrons held in the core, so their levels are left out of the gap.", "check_against_measurements": "This method missed its check: for six elements, differences between mean shifts were 0.32 V off, where 0.25 was allowed and predicting no change gives 0.44. That supports a large change's direction, and not its size. The other quantities are unchecked. Measured with Dy alone, in other stacks: about −0.25 V from a 1 nm cap, of which an unknown share reached the interface (Van Elshocht et al., Journal of Vacuum Science and Technology B 27, 209, 2009). Measured with Y alone, in other stacks: −0.14 V for 0.1 nm of its oxide, and −0.22 V for 0.7 nm (Zheng et al., IEEE Transactions on Electron Devices, 2022).", "limits": "There is no silicon channel, gate metal or fixed charge, and the layer was put at the interface by hand. The potentials have no explicit long-range electrostatics. PET-MAD's energies favour large dipoles more than r²SCAN's do, so it probably exaggerates differences between layers. The slab's free faces can set its gap. The melt's height is fixed by an assumed volume for each oxide, which the added thickness mostly repeats.", "note": "This is one small glass. Its step scatters from glass to glass by 0.6 to 1.2 V, depending on the layer, so only the mean of many is a prediction. A state's shares are as our DFT code divides it among the atoms, and another division would give other shares.", "caution": "Some of these results are doubtful; see the notes after them.", "zero_of_the_shifts": "The blank only adds HfO₂ to HfO₂, which should shift nothing, yet its vacuum step lies 0.26 ± 0.05 V from that of the stack with no layer, for an unknown cause. So the zero of these shifts is unsure by about that much, and those from the blank were mostly more negative than the measured ones.", "threshold_shift_of_all_cells_V": {"mean": -0.321, "standard_error": 0.068, "cells": 128, "mean_from_the_stack_with_no_layer": -0.056}, "r2SCAN": {"vacuum_step_hafnia_less_silica_eV": -2.128, "slab_gap_eV": 3.84, "highest_filled_state_shares": {"Si": 0.03, "O": 0.94, "Hf": 0.0, "Dy": 0.02, "Y": 0.01}, "lowest_empty_state_shares": {"Si": 0.0, "O": 0.39, "Hf": 0.59, "Dy": 0.01, "Y": 0.0}, "threshold_shift_V": 1.276, "largest_force_left_eV_per_angstrom": 0.115, "dopants": {"Dy": {"effective_coordination_number": 5.0, "oxygen_bond_angstrom": 2.25, "share_of_its_oxygens_on_Si": 0.46, "share_of_its_oxygens_on_Hf": 0.73}, "Y": {"effective_coordination_number": 4.79, "oxygen_bond_angstrom": 2.21, "share_of_its_oxygens_on_Si": 0.6, "share_of_its_oxygens_on_Hf": 0.4}}, "Si_O_Si_bridges": 38, "oxygens_on_one_Si": 20, "O_O_bonds": 0}, "structure_from_the_learned_potentials": {"cell_angstrom": [10.5, 10.5, 29.0], "elements": "Si O Si O O O O O O Si O O O O Si Si O Si O Si O O O O Si O Si Si O O Si O O Si Si Si O O O Si O Si O O O Si Si Si Si O O O O O O O O O O O Si Si O O Si O O Si O O O O O O O Hf Hf O O Hf O O O Hf O O Hf O Hf O O Hf O Hf O O Hf Hf O O Hf O O Hf O O O O Hf Hf Hf O O O O O Hf O Hf O O O O O O O O Hf Hf O O O Hf Hf Hf O O O O O O Hf Hf O O O O O O O O Dy O Dy Dy Dy O O Y Y O Dy Dy O", "tags": "00010100001101010001111001111001111101100101001000011001000111011110001111212111112121212121211111221211212122221112212222211211122122121222122211111111111111111111", "positions_angstrom": [[9.522, 5.212, 6.309], [1.116, 10.161, 7.519], [8.882, 2.516, 6.302], [4.419, 10.458, 11.442], [2.77, 6.05, 5.476], [9.084, 8.874, 18.644], [8.828, 3.955, 5.525], [6.67, 3.954, 8.875], [2.35, 8.626, 5.594], [1.227, 9.735, 5.929], [10.291, 8.056, 12.34], [2.264, 7.326, 12.523], [7.623, 1.512, 6.035], [4.549, 8.25, 10.034], [9.323, 7.994, 6.248], [3.365, 4.492, 9.064], [2.025, 3.406, 5.214], [4.542, 7.228, 8.759], [2.175, 1.933, 7.264], [2.88, 0.453, 11.155], [8.517, 1.182, 10.269], [0.431, 1.652, 9.22], [2.812, 1.908, 11.854], [5.944, 7.46, 7.94], [6.15, 8.318, 6.56], [6.076, 2.306, 10.844], [9.544, 6.59, 11.967], [10.056, 7.852, 9.401], [2.739, 0.472, 9.528], [8.635, 5.38, 7.676], [1.447, 2.0, 5.807], [6.753, 9.732, 10.274], [5.884, 0.78, 16.393], [10.362, 0.632, 16.5], [4.261, 0.623, 16.331], [9.748, 2.224, 10.239], [1.71, 0.561, 5.086], [4.223, 3.144, 9.33], [5.776, 8.449, 12.376], [3.375, 7.465, 6.044], [9.518, 6.581, 5.466], [4.256, 4.594, 17.919], [7.717, 8.217, 6.141], [4.369, 5.758, 9.369], [3.365, 7.484, 7.67], [2.111, 4.739, 6.19], [1.293, 8.312, 11.648], [8.258, 4.146, 8.651], [6.875, 0.624, 7.201], [3.033, 4.495, 7.485], [9.944, 7.774, 7.754], [8.795, 0.916, 16.295], [10.358, 2.296, 11.707], [5.924, 9.937, 6.653], [8.842, 2.826, 7.9], [9.3, 9.186, 9.904], [4.935, 7.755, 5.589], [0.576, 4.932, 6.688], [10.242, 9.147, 5.56], [1.074, 7.966, 10.044], [8.147, 10.264, 9.652], [5.773, 2.673, 9.332], [5.98, 1.523, 8.193], [9.39, 6.636, 10.313], [5.41, 9.246, 11.007], [9.164, 3.798, 9.998], [0.83, 1.638, 15.7], [1.67, 0.915, 8.417], [10.326, 1.927, 5.93], [8.086, 10.448, 8.046], [2.148, 4.525, 10.073], [1.846, 9.838, 11.764], [1.56, 0.952, 20.271], [9.884, 6.943, 15.09], [1.468, 4.699, 23.909], [9.306, 7.722, 16.738], [8.473, 6.144, 22.379], [0.287, 9.531, 16.398], [6.189, 8.272, 18.153], [10.22, 7.715, 19.815], [9.794, 3.718, 18.548], [1.554, 8.669, 19.725], [6.716, 2.308, 21.903], [10.366, 2.04, 19.688], [1.462, 2.256, 23.846], [3.786, 3.748, 16.656], [3.217, 3.551, 23.485], [1.291, 6.132, 20.247], [6.718, 3.558, 23.49], [8.436, 1.414, 20.178], [4.971, 9.95, 23.906], [6.742, 6.621, 19.195], [10.215, 7.551, 21.888], [3.05, 7.129, 19.783], [8.519, 6.581, 20.23], [3.325, 6.892, 15.226], [8.088, 4.119, 17.572], [7.238, 1.624, 15.091], [6.721, 10.278, 22.092], [8.474, 9.956, 23.904], [1.0, 4.937, 18.311], [3.221, 5.022, 22.094], [3.421, 7.969, 18.05], [6.545, 2.61, 19.82], [10.218, 10.277, 22.082], [4.95, 6.441, 20.225], [3.216, 2.301, 21.898], [7.945, 3.728, 15.65], [4.971, 0.893, 22.384], [10.221, 8.805, 23.472], [1.469, 0.89, 22.371], [10.21, 2.305, 21.892], [6.014, 7.091, 14.833], [0.227, 6.814, 18.028], [4.619, 3.497, 19.114], [8.469, 2.263, 23.855], [4.971, 6.14, 22.382], [8.125, 6.543, 12.764], [3.222, 8.803, 23.476], [6.731, 7.556, 21.897], [3.225, 7.55, 21.893], [3.223, 10.274, 22.085], [4.965, 4.702, 23.914], [2.983, 5.444, 18.5], [5.053, 1.196, 20.216], [1.471, 7.508, 23.841], [0.186, 0.875, 18.105], [3.23, 1.993, 19.677], [2.281, 3.025, 15.515], [8.481, 7.512, 23.854], [6.72, 5.029, 22.1], [1.652, 3.26, 19.317], [8.469, 0.897, 22.377], [1.47, 6.136, 22.375], [4.742, 7.594, 16.47], [4.964, 2.258, 23.859], [1.161, 4.597, 16.374], [4.976, 7.509, 23.852], [8.47, 4.706, 23.91], [10.22, 5.023, 22.09], [6.375, 2.886, 13.851], [6.726, 8.806, 23.482], [10.216, 3.552, 23.481], [1.472, 9.95, 23.896], [7.216, 2.267, 18.019], [3.648, 1.533, 15.158], [5.356, 5.74, 17.53], [7.857, 8.883, 16.071], [3.985, 9.532, 16.148], [7.406, 0.196, 13.846], [2.231, 4.085, 13.873], [1.256, 6.136, 14.444], [7.038, 4.5, 19.326], [6.978, 5.04, 14.043], [2.018, 9.633, 17.84], [7.426, 10.138, 17.839], [5.152, 5.023, 12.834], [8.076, 6.17, 17.48], [1.314, 3.738, 11.839], [7.539, 8.575, 13.865], [3.431, 0.955, 17.809], [4.821, 2.846, 12.395], [4.35, 6.949, 13.176], [0.045, 5.458, 12.565]]}, "structure_after_r2SCAN": {"cell_angstrom": [10.5, 10.5, 29.0], "elements": "Si O Si O O O O O O Si O O O O Si Si O Si O Si O O O O Si O Si Si O O Si O O Si Si Si O O O Si O Si O O O Si Si Si Si O O O O O O O O O O O Si Si O O Si O O Si O O O O O O O Hf Hf O O Hf O O O Hf O O Hf O Hf O O Hf O Hf O O Hf Hf O O Hf O O Hf O O O O Hf Hf Hf O O O O O Hf O Hf O O O O O O O O Hf Hf O O O Hf Hf Hf O O O O O O Hf Hf O O O O O O O O Dy O Dy Dy Dy O O Y Y O Dy Dy O", "tags": "00010100001101010001111001111001111101100101001000011001000111011110001111212111112121212121211111221211212122221112212222211211122122121222122211111111111111111111", "positions_angstrom": [[9.522, 5.212, 6.309], [1.116, 10.161, 7.519], [8.882, 2.516, 6.302], [4.455, 10.401, 11.438], [2.77, 6.05, 5.476], [9.522, 8.852, 18.252], [8.828, 3.955, 5.525], [6.67, 3.954, 8.875], [2.35, 8.626, 5.594], [1.227, 9.735, 5.929], [10.448, 7.971, 12.227], [2.475, 7.323, 12.335], [7.623, 1.512, 6.035], [4.555, 8.211, 10.064], [9.323, 7.994, 6.248], [3.381, 4.503, 9.046], [2.025, 3.406, 5.214], [4.542, 7.228, 8.759], [2.175, 1.933, 7.264], [2.94, 0.408, 11.1], [8.546, 1.132, 10.281], [0.48, 1.674, 9.296], [2.874, 1.856, 11.775], [5.944, 7.46, 7.94], [6.15, 8.318, 6.56], [6.064, 2.241, 10.822], [9.807, 6.46, 11.828], [10.139, 7.857, 9.362], [2.779, 0.43, 9.478], [8.635, 5.38, 7.676], [1.447, 2.0, 5.807], [6.717, 9.77, 10.109], [6.352, 0.703, 15.935], [10.819, 0.529, 16.093], [4.73, 0.586, 15.854], [9.728, 2.217, 10.278], [1.71, 0.561, 5.086], [4.224, 3.155, 9.33], [6.014, 8.464, 12.239], [3.375, 7.465, 6.044], [9.518, 6.581, 5.466], [4.728, 4.55, 17.491], [7.717, 8.217, 6.141], [4.391, 5.759, 9.371], [3.365, 7.484, 7.67], [2.111, 4.739, 6.19], [1.435, 8.304, 11.545], [8.258, 4.146, 8.651], [6.875, 0.624, 7.201], [3.033, 4.495, 7.485], [9.944, 7.774, 7.754], [9.254, 0.808, 15.934], [10.29, 2.321, 11.763], [5.924, 9.937, 6.653], [8.842, 2.826, 7.9], [9.259, 9.099, 9.933], [4.935, 7.755, 5.589], [0.576, 4.932, 6.688], [10.242, 9.147, 5.56], [1.171, 8.063, 9.934], [8.174, 10.239, 9.627], [5.77, 2.669, 9.328], [5.98, 1.523, 8.193], [9.628, 6.537, 10.195], [5.47, 9.254, 10.938], [9.132, 3.778, 10.013], [1.275, 1.534, 15.276], [1.67, 0.915, 8.417], [10.326, 1.927, 5.93], [8.086, 10.448, 8.046], [2.115, 4.581, 9.983], [1.879, 9.847, 11.74], [2.076, 0.902, 19.83], [10.295, 6.828, 14.764], [1.98, 4.671, 23.463], [9.734, 7.676, 16.349], [8.986, 6.116, 21.933], [0.742, 9.432, 15.996], [6.656, 8.219, 17.742], [10.708, 7.71, 19.378], [10.278, 3.661, 18.145], [2.036, 8.628, 19.279], [7.229, 2.28, 21.457], [10.871, 1.979, 19.243], [1.974, 2.227, 23.401], [4.252, 3.693, 16.238], [3.729, 3.523, 23.04], [1.789, 6.096, 19.818], [7.23, 3.53, 23.044], [8.938, 1.372, 19.736], [5.484, 9.922, 23.46], [7.249, 6.562, 18.763], [10.727, 7.523, 21.442], [3.556, 7.089, 19.353], [9.032, 6.524, 19.797], [3.715, 6.838, 14.928], [8.586, 4.043, 17.136], [7.744, 1.569, 14.66], [7.234, 10.25, 21.647], [8.986, 9.928, 23.458], [1.47, 4.9, 17.957], [3.734, 4.994, 21.648], [3.929, 7.967, 17.67], [7.039, 2.567, 19.377], [10.73, 10.249, 21.636], [5.45, 6.393, 19.791], [3.728, 2.273, 21.452], [8.485, 3.636, 15.227], [5.484, 0.864, 21.938], [10.734, 8.777, 23.026], [1.981, 0.861, 21.925], [10.722, 2.277, 21.446], [6.383, 7.024, 14.484], [0.667, 6.761, 17.62], [5.098, 3.459, 18.684], [8.982, 2.235, 23.409], [5.484, 6.112, 21.936], [8.366, 6.404, 12.549], [3.735, 8.775, 23.03], [7.244, 7.528, 21.451], [3.737, 7.521, 21.447], [3.736, 10.246, 21.639], [5.478, 4.674, 23.468], [3.46, 5.411, 18.062], [5.549, 1.148, 19.774], [1.983, 7.48, 23.396], [0.705, 0.804, 17.678], [3.732, 1.942, 19.225], [2.696, 2.952, 15.185], [8.993, 7.484, 23.408], [7.233, 5.001, 21.654], [2.147, 3.212, 18.908], [8.981, 0.868, 21.931], [1.983, 6.108, 21.929], [5.206, 7.554, 16.08], [5.476, 2.23, 23.414], [1.609, 4.516, 16.028], [5.489, 7.481, 23.406], [8.983, 4.678, 23.465], [10.732, 4.995, 21.644], [6.598, 2.822, 13.708], [7.239, 8.778, 23.036], [10.729, 3.524, 23.036], [1.984, 9.922, 23.451], [7.689, 2.213, 17.574], [4.12, 1.515, 14.68], [5.835, 5.678, 17.096], [8.278, 8.825, 15.665], [4.411, 9.5, 15.708], [7.91, 0.155, 13.41], [2.667, 4.006, 13.553], [1.668, 6.046, 14.174], [7.525, 4.446, 18.894], [7.241, 4.965, 13.796], [2.513, 9.59, 17.385], [7.859, 10.101, 17.422], [5.394, 4.946, 12.642], [8.522, 6.097, 17.059], [1.444, 3.576, 11.687], [7.927, 8.531, 13.491], [3.899, 0.947, 17.323], [4.883, 2.795, 12.446], [4.622, 6.884, 12.86], [0.338, 5.372, 12.418]]}, "notes_on_the_results": {"known_limit": "Where our DFT code holds a lanthanide's 4f shell in the core, it uses pslibrary's PAW files with an added f projector. That projector was set by agreement with VASP, so a repeat in VASP isn't wholly independent. "}, "run_times": ["melt and quench of 2 cells with the learned potential PET-MAD, 64 runs (164 atoms): 2,912 to 4,964 s each on 4 vCPUs (AMD EPYC, Intel Xeon).", "r²SCAN relaxation in our DFT code, 128 runs (164 atoms): 131 to 1,145 s each on 16 vCPUs (AMD EPYC, Intel Xeon).", "HSE06 single point in our DFT code, 4 runs (164 atoms): 548 to 1,209 s each on 16 vCPUs (AMD EPYC, Intel Xeon)."]}